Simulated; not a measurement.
{"title": "The residual resistivity of amorphous Ru48Mo12N40", "composition, at.%": {"Ru": 47.9, "Mo": 12.1, "N": 40.0}, "series": ["The residual resistivity of amorphous Ru–Mo–N with Ru:Mo about 4:1", "The residual resistivity of amorphous Ru–Mo–N with about 40 at.% N"], "method": "The Kubo–Greenwood formula, summed by our own script on the levels and velocities of plane-wave PAW DFT in VASP 6.6.1, in r²SCAN, PBEsol and LDA, all on structures that PBEsol relaxed at 520 eV on 2×2×2 k-points. Each method has one self-consistent run on each cell, on 8 other inequivalent k-points, at 400 eV, with a Gaussian smearing of 0.1 eV and the PBE PAW datasets N, Mo and Ru. The runs have no spin, and no moments were tried. A periodic cell conducts perfectly by itself, so each one's conductivity, as a mean over directions, was summed with an added scattering rate η of 0.1 to 0.5 eV (a Lorentzian's half width), and fitted to 1/(ρ + aη) + cη. The result is the cells' mean ρ, and the extrapolation is our own. The atoms are at rest, so it leaves out phonons, as well as grain boundaries, surfaces, spin–orbit coupling and localisation beyond the cell.", "structures found by": "Three glasses of 140 atoms in a cube were quenched on the learned potential PET-MAD-XS, which has no spin, with every mass set to 40 u. Each random packing was held at 4200 K for 4 ps, cooled to 1260 K at a fixed volume, in 20 ps, and then further at zero pressure. The learned potential PET-MAD relaxed its atoms, and PBEsol then relaxed those and its volume. That is a far faster quench than any real one, and a deposited film may be less dense, differently ordered, partly crystalline or of several phases.", "our tests": "We haven't tested the size of the glass's cell, or the speed of its quench.", "lab check": "This method missed its lab check on glasses. r²SCAN (or PBEsol, for one with moments) was off by a factor of 1.5 on average, where our limit for passing is 1.35, against the measured resistivities of 14 amorphous alloys of transition metals with Si, Al or N. It was too low for 12 of them, and sevenfold too low for the richest in Si. It also put two of Ti with Si in the wrong order, among three pairs that differ only in composition. All were of two elements, only one had N, and none had Cu, Ru, Rh, Ir, B, C, O or two transition metals.", "doubts": ["Some of these results are doubtful; see the notes after them."], "results": {"r²SCAN": {"the residual resistivity, in µΩ·cm": 191, "the same from each cell alone, µΩ·cm": [191, 174, 209], "the same from η of 0.2 to 0.6 eV, µΩ·cm": 187, "states at the Fermi level, per eV and atom": 0.58}, "PBEsol": {"the residual resistivity, in µΩ·cm": 182, "the same from each cell alone, µΩ·cm": [183, 167, 197], "the same from η of 0.2 to 0.6 eV, µΩ·cm": 179, "states at the Fermi level, per eV and atom": 0.62}, "LDA": {"the residual resistivity, in µΩ·cm": 182, "the same from each cell alone, µΩ·cm": [182, 167, 196], "the same from η of 0.2 to 0.6 eV, µΩ·cm": 178, "states at the Fermi level, per eV and atom": 0.62}}, "the methods' range, as % of their mean": 5, "each element's rough share of the states at the Fermi level within the atoms' spheres, in r²SCAN, %": {"Ru": 78, "Mo": 14, "N": 7}, "the relaxed cells, in PBEsol": {"density, g/cm³": 9.19, "shortest and typical distance from an atom of the first element to the nearest of the second, Å": {"Mo–Mo": [2.69, 3.1], "Mo–N": [1.87, 1.97], "Mo–Ru": [2.43, 2.67], "N–N": [1.22, 2.69], "N–Ru": [1.87, 1.95], "Ru–Ru": [2.36, 2.58]}}, "the first cell": {"vectors, Å": [[11.859, 0.0, 0.0], [0.0, 11.859, 0.0], [0.0, 0.0, 11.859]], "atoms, Å": [["N", 8.79, 4.77, 9.94], ["N", 7.71, 0.44, 2.2], ["N", 11.46, 8.15, 9.39], ["N", 3.02, 6.05, 4.31], ["N", 2.56, 5.27, 0.79], ["N", 10.55, 10.65, 10.15], ["N", 11.48, 4.93, 1.26], ["N", 9.69, 2.73, 11.52], ["N", 5.4, 1.01, 3.42], ["N", 10.89, 0.41, 4.22], ["N", 2.06, 8.11, 6.23], ["N", 1.71, 1.54, 4.65], ["N", 2.19, 10.62, 3.46], ["N", 1.41, 8.04, 2.35], ["N", 6.38, 3.98, 11.35], ["N", 9.8, 11.47, 0.86], ["N", 6.5, 7.35, 9.63], ["N", 9.31, 7.69, 5.29], ["N", 4.05, 10.44, 1.67], ["N", 7.85, 0.22, 10.09], ["N", 7.05, 9.52, 2.82], ["N", 9.61, 7.29, 8.05], ["N", 8.52, 4.78, 1.02], ["N", 6.02, 4.83, 5.74], ["N", 10.03, 10.15, 7.22], ["N", 9.76, 2.64, 2.49], ["N", 0.71, 2.89, 11.08], ["N", 7.73, 2.63, 4.35], ["N", 10.54, 9.1, 2.3], ["N", 3.35, 0.78, 11.46], ["N", 3.82, 8.02, 8.59], ["N", 11.65, 0.26, 6.83], ["N", 1.96, 10.3, 8.85], ["N", 2.29, 4.2, 6.29], ["N", 4.54, 2.68, 5.49], ["N", 9.02, 7.98, 0.3], ["N", 5.11, 5.89, 1.97], ["N", 10.96, 3.27, 5.53], ["N", 5.22, 10.06, 9.83], ["N", 8.14, 9.44, 10.33], ["N", 2.18, 1.26, 8.78], ["N", 11.76, 9.19, 4.75], ["N", 7.69, 9.27, 7.8], ["N", 8.38, 0.0, 3.11], ["N", 3.64, 8.35, 11.61], ["N", 9.15, 1.03, 6.09], ["N", 10.94, 1.67, 9.13], ["N", 6.0, 11.66, 0.19], ["N", 2.22, 5.57, 10.13], ["N", 1.18, 10.01, 11.75], ["N", 0.15, 6.49, 4.51], ["N", 1.46, 4.19, 3.12], ["N", 2.74, 11.16, 6.12], ["N", 6.92, 11.45, 5.43], ["N", 4.93, 9.98, 7.01], ["N", 11.42, 5.8, 10.53], ["Mo", 9.12, 1.72, 9.87], ["Mo", 8.31, 4.01, 2.93], ["Mo", 0.83, 0.12, 3.32], ["Mo", 10.64, 7.89, 3.88], ["Mo", 2.46, 2.23, 10.45], ["Mo", 0.41, 9.75, 9.96], ["Mo", 1.7, 6.13, 5.82], ["Mo", 3.62, 6.91, 10.23], ["Mo", 6.95, 10.54, 9.15], ["Mo", 5.82, 6.98, 5.55], ["Mo", 3.03, 9.47, 7.3], ["Mo", 9.69, 2.19, 4.49], ["Mo", 1.55, 11.77, 7.52], ["Mo", 3.21, 5.01, 2.63], ["Mo", 9.58, 9.11, 8.95], ["Mo", 10.89, 10.72, 5.5], ["Mo", 3.15, 8.95, 2.77], ["Ru", 10.56, 11.62, 8.48], ["Ru", 5.96, 7.98, 3.24], ["Ru", 11.57, 4.47, 6.95], ["Ru", 0.94, 4.84, 11.51], ["Ru", 9.51, 9.85, 11.65], ["Ru", 7.19, 8.01, 11.39], ["Ru", 5.0, 7.59, 0.92], ["Ru", 9.85, 6.05, 1.86], ["Ru", 2.41, 7.19, 0.88], ["Ru", 5.95, 10.07, 1.33], ["Ru", 3.36, 9.62, 10.13], ["Ru", 5.78, 3.18, 7.03], ["Ru", 1.88, 5.07, 8.29], ["Ru", 8.28, 6.52, 9.28], ["Ru", 5.25, 2.5, 10.71], ["Ru", 8.37, 11.22, 6.82], ["Ru", 7.99, 0.27, 0.2], ["Ru", 4.51, 4.36, 8.84], ["Ru", 11.62, 3.51, 9.42], ["Ru", 8.08, 10.29, 4.28], ["Ru", 1.64, 9.82, 5.18], ["Ru", 11.15, 6.21, 8.66], ["Ru", 5.83, 8.28, 7.99], ["Ru", 2.6, 11.18, 0.6], ["Ru", 10.07, 4.67, 11.41], ["Ru", 3.58, 7.87, 4.9], ["Ru", 7.9, 4.13, 5.71], ["Ru", 10.22, 11.08, 2.78], ["Ru", 8.25, 6.5, 4.04], ["Ru", 3.56, 4.39, 11.23], ["Ru", 5.61, 11.82, 7.05], ["Ru", 3.63, 2.16, 1.0], ["Ru", 10.26, 1.5, 1.03], ["Ru", 3.32, 1.14, 5.79], ["Ru", 4.03, 4.72, 5.46], ["Ru", 0.16, 8.71, 1.01], ["Ru", 3.83, 0.02, 3.0], ["Ru", 6.26, 1.44, 5.09], ["Ru", 7.14, 3.75, 9.48], ["Ru", 10.53, 5.09, 4.49], ["Ru", 5.9, 5.87, 10.83], ["Ru", 6.53, 1.23, 9.0], ["Ru", 4.05, 6.39, 7.52], ["Ru", 7.75, 8.45, 6.05], ["Ru", 8.08, 2.06, 7.28], ["Ru", 10.49, 7.4, 11.05], ["Ru", 7.16, 6.13, 1.51], ["Ru", 4.68, 2.83, 3.43], ["Ru", 2.1, 2.36, 2.92], ["Ru", 0.46, 6.31, 2.52], ["Ru", 5.45, 4.08, 1.24], ["Ru", 8.59, 8.5, 2.1], ["Ru", 9.15, 6.2, 6.51], ["Ru", 7.8, 2.91, 0.27], ["Ru", 1.02, 1.7, 0.71], ["Ru", 0.94, 3.42, 4.92], ["Ru", 4.82, 11.81, 10.55], ["Ru", 9.31, 4.22, 8.17], ["Ru", 6.01, 1.24, 1.6], ["Ru", 5.97, 5.2, 3.64], ["Ru", 1.73, 2.7, 7.45], ["Ru", 4.11, 1.58, 8.27], ["Ru", 5.64, 9.69, 5.27], ["Ru", 11.57, 3.42, 2.48], ["Ru", 10.65, 1.97, 7.15], ["Ru", 6.52, 5.53, 7.59], ["Ru", 0.03, 11.31, 0.88]]}, "notes_on_the_results": {"doubts": ["Up to 2 of a cell's light atoms ended within 1.6 Å of another, and so are bonded to each other.", "A relaxation stopped early, with forces of up to 0.09 eV/Å and pressures of up to 0.1 GPa."]}, "run_times": ["melting and quenching, on the learned potential PET-MAD-XS, 3 runs (140 atoms): 1,706 to 1,730 s each on 4 vCPUs (AMD EPYC).", "relaxations with the learned potential PET-MAD, and not DFT, 3 runs (140 atoms): 40 to 51 s each on 4 vCPUs (AMD EPYC).", "PBEsol relaxation, in VASP, 10 runs (140 atoms): 490 to 4,195 s each on 32 vCPUs (AMD EPYC, Intel Xeon).", "r²SCAN single point with optical matrix elements, in VASP, 3 runs (140 atoms): 1,119 to 1,582 s each on 32 vCPUs (AMD EPYC).", "PBEsol single point with optical matrix elements, in VASP, 3 runs (140 atoms): 795 to 885 s each on 32 vCPUs (AMD EPYC, Intel Xeon).", "LDA single point with optical matrix elements, in VASP, 3 runs (140 atoms): 624 to 1,106 s each on 32 vCPUs (AMD EPYC, Intel Xeon)."]}